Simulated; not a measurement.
{"formula": "RaLa2Mn2O7", "space_group": "I4/mmm", "property": "orbital make-up of the electronic states", "method": {"name": "r²SCAN+U (U = 1.7 eV on Mn), with Löwdin's projections of the states", "program": "our DFT code", "known_error": "In our tests on eleven compounds of Cr to Ni, VASP's U, which acts on other orbitals than our DFT code's, gave the d states 1 to 9 points more of the valence edge, in one made the lowest empty state another band's, and moved the d states' centre up by up to 0.4 eV and the anion's p down by up to 0.6 in the five where those were compared, while another choice of orbitals often changes a share by 10 to 60% of itself."}, "notes": ["Our DFT code projects the states on free atoms' orbitals, made orthogonal by Löwdin's method, and our own script averages over energy, so counts and shares are approximate.", "A shell's centre is the mean energy of the middle 80% of its filled states, over all its element's atoms, and its marks are the means around their 10% and 90% points. Its count includes its share of the bonds, so a formally empty shell has one too.", "What a shell has below the lowest energy that is counted, as in the 2s bands of N, O and F, is left out, so its count can be short.", "Energies are from the Fermi level, and states are counted down to −12 eV. A shell may have gaps between its marks, so its centre is a mean and needn't be a level. Weight in a distant band can pull a mark far out, and the centre too.", "The U lowers the filled states of the shell that it acts on and raises the empty ones, so these figures depend on its size.", "Densities of states are of both spins, and are converged to about 5%, except beside narrow peaks and in dips. Those at the Fermi level are averaged over about 0.1 eV, so beside a steep edge they take in its tail.", "The rest of the states lies in shells that aren't named, such as most elements' outer s, or in no orbital, as between the atoms. Most metals' empty p shells aren't projected on, so their neighbours' counts and shares take in part of that weight.", "The empty d shell of Ra is projected on for the shares, and not for the counts.", "The d shells of Ra and La are wide enough to take in part of the neighbours' states, so their weight in the filled states and at the Fermi level can be too high.", "The f shell of La is empty in the free atom, so its count is mixed in from other states, and its weight in the filled states and at the Fermi level depends much on the projection.", "The values leave out spin–orbit coupling.", "The remaining notes are on the crystal's structure and ground state.", "Nearly all the compounds of Ra from which the hull is built are copies of like elements' compounds, so a missing competing phase is likelier than usual.", "r²SCAN+U can choose the wrong magnetic order, or give one to a crystal that really has none."], "caution": "The crystal's structure or ground state is in some doubt; see the notes after the results.", "values": {"filled_shells": {"La 5d": {"electrons_per_atom": 1.2, "centre_eV": -4.06, "lower_mark_eV": -5.9, "upper_mark_eV": -2.7}, "La 4f": {"electrons_per_atom": 0.2, "centre_eV": -3.26, "lower_mark_eV": -5.3, "upper_mark_eV": -2.3}, "Mn 3d": {"electrons_per_atom": 5.0, "centre_eV": -4.33, "lower_mark_eV": -6.2, "upper_mark_eV": -1.6}, "O 2p": {"electrons_per_atom": 5.0, "centre_eV": -3.66, "lower_mark_eV": -5.9, "upper_mark_eV": -2.1}}, "states_at_the_fermi_level_per_eV_per_atom": 0.081, "mean_states_per_eV_per_atom_in_ranges_from_the_fermi_level": {"−1.5 to 0 eV": 0.1, "−0.3 to 0 eV": 0.074, "0 to 0.3 eV": 0.098, "0 to 1.5 eV": 0.096}, "shares_at_the_fermi_level_percent": {"Mn 3d": 47, "O 2p": 45, "La 5d": 1, "La 4f": 1, "the rest": 6}, "states_at_the_fermi_level_per_eV_per_atom_of_its_element": {"Ra 6d": 0.002, "La 5d": 0.006, "La 4f": 0.003, "Mn 3d": 0.23, "O 2p": 0.062}}, "structure": {"cell": {"a": 3.972, "c": 20.803}, "sites": [["Ra", "2a", 0, 0, 0], ["La", "4e", 0, 0, 0.1824], ["Mn", "4e", 0, 0, 0.4006], ["O", "2b", 0, 0, 0.5], ["O", "4e", 0, 0, 0.2947], ["O", "8g", 0, 0.5, 0.1075]], "relaxed_in": "r²SCAN+U (U = 1.7 eV on Mn)", "starting_structure": "a guess, made by putting other elements into another crystal's structure, with its cell estimated from like compounds, by learned potentials and a fit to DFT's volumes"}, "ground_state": {"method": "r²SCAN+U", "program": "our DFT code", "energy_above_hull_meV_per_atom": 8, "magnetic_order": "ferromagnetic", "kind_of_order_is_decided_in_this_method": false}, "notes_on_the_results": {"notes": ["Within 1.5 eV of the Fermi level the density of states, per eV and atom and averaged over about 0.1 eV, is highest (0.17) at the lower end of that range. Within 1.5 eV of the Fermi level it is lowest (0.040) at the upper end of that range.", "The remaining notes are on the crystal's structure and ground state.", "The magnetic order is undecided, since the lowest states are too close to rank with confidence.", "The Mn ions lie on a symmetry axis and, by a rough count from the net moment, may have their d level partly filled, and no run started from a Jahn–Teller distortion that alternates from ion to ion. So r²SCAN+U could have missed a gap that needs such a distortion, or an order of the orbitals or charges.", "The electrons with a U may settle in several states, and this is the lowest that a search found in this cell.", "The crystal comes out as a metal with its U, which suits insulators: a U favours moments, and an order of charges or orbitals that would open a gap can be missed."]}, "run_times": {"this_property": ["Our DFT code, r²SCAN+U single point with density of states, 2 runs (12 atoms, 9×9×9 k-mesh, 17×17×17 k-mesh for the density of states, spin-polarised): 75 s to 2.5 min each on 16 vCPUs (Intel Xeon).", "Of these, the runs added for the analysis of the shells (methods run: r²SCAN+U) used 41 vCPU-minutes.", "Of these, the runs added for the analysis of the Fermi level (methods run: r²SCAN+U) used 20 vCPU-minutes.", "A calculation may also rest on runs that weren't added for it."]}}